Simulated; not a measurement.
{"material": "I4/mmm VNi₃(101) on P6₃/mmc Zr(0001)", "family": "joints between two conductors", "design": {"substrate": "Zr", "film": "VNi3", "fit": 1}, "method": "One abrupt interface between two stoichiometric slabs in vacuum, at 0 K, with the film strained to the substrate. Indices are on the axes of each space group's standard setting. Each crystal was relaxed beforehand in r²SCAN+rVV10 in VASP. The learned potential PET-MAD ranked its faces and endings, and with D3 chose the arrangement, and but for magnetic metals and some other magnets set the film's thinning and inner displacements and each slab's far face, which DFT holds as they are. r²SCAN+rVV10 in our DFT code (PAW, 480 eV, dipole correction) relaxed up to 6 Å on each side of the interface, and the same atoms of each slab alone, for up to three pairs of endings. The values are those of the pair with the highest work of separation less the cost of its two cuts, which is the potential's less what the bare slabs gain in DFT.", "check_against_measurements": {"summary": "The works were compared with published values for 30 pairs. The 6 pairs of solid elements, whose values rest on estimated surface energies, were 0.27 J/m² off (root mean square), but the 24 of a metal on a carbide, nitride or boride, mostly measured as liquid drops and then raised by 28% (the median by which the solid metals' calculated surface energies exceed their liquids' measured surface tensions), were 1.3 J/m² too high on average, and their differences hardly beat predicting none (1.15 against 1.26 J/m²). The work functions of 41 faces, nearly all of elements, were 0.31 eV off, and 0.11 eV too low on average. Works between other compounds, and the distance, are unchecked. About a fifth of the library was added after this comparison: most of its magnets, ordered alloys and semimetals, every crystal of over 24 atoms, and those with Pr, Nd or a noble gas.", "properties": {"work of separation": {"bar": "missed, with an error in a change of 1.18 J/m², against a bar of 0.45 and 1.44 for predicting no change", "least_change_taken_as_resolved": "1.45 J/m²"}, "contact potential": {"bar": "missed, with an error in a change of 0.41 eV, against a bar of 0.30 and 0.82 for predicting no change", "least_change_taken_as_resolved": "0.45 eV"}}}, "warnings": ["Nothing tests how far the two crystals would react in time, or whether this interface could be grown. Other faces, endings or oxygen contents can give very different values."], "substrate": {"formula": "Zr", "space_group": "P6_3/mmc", "lattice_lengths_A": [3.236, 3.236, 5.14], "face": "(0001)", "cells_in_the_ending": 1, "outer_planes_before_relaxing": "Zr, Zr at 2.6 Å", "bare_work_function_eV": 4.39}, "film": {"formula": "VNi3", "space_group": "I4/mmm", "lattice_lengths_A": [3.484, 3.484, 7.109], "face": "(101)", "cells_in_the_ending": 1, "outer_planes_before_relaxing": "Ni, Ni at 0.8 Å, V at 1.6 Å, Ni at 2.3 Å", "on_the_relaxed_bare_face": "each element's outermost atom lies at a depth of 0.0 Å for Ni and 1.4 Å for V", "note": "The lattice lengths are the unstrained crystal's, and the bare levels the strained film's.", "bare_work_function_eV": 4.67}, "fit": "4 cells of VNi₃(101) on 6 of Zr(0001), with [1-3-1] along [11-20], in 54.4 Å² and 94 atoms; the film is strained by +1.6% and −2.9% in the plane and +0.4% along its normal", "values": {"work_of_separation_J_per_m2": 5.02, "shortest_distance_across_A": 2.33, "contact_potential_eV": 0.28}, "standard_errors": {"work_of_separation_J_per_m2": 0.1, "contact_potential_eV": 0.05, "shortest_distance_across_A": 0.02}, "definitions": {"work_of_separation_J_per_m2": "The energy to part the interface into two relaxed slabs, with the film still strained.", "shortest_distance_across_A": "The shortest distance between an atom of the substrate and one of the film.", "contact_potential_eV": "The film's work function less the substrate's, on the bare faces that join.", "standard_errors": "Rough allowances for tied endings, a field in a slab, charge in r²SCAN's bands or a semimetal's gap on the k-mesh. They aren't statistical, and leave out the method's own error."}, "search": ["the learned potential PET-MAD, with D3's dispersion, relaxed 48 placings of 3 pairs of endings, and has a work of separation of 5.12 J/m² for this one", "Zr ends, before relaxing and in one cell of its face, in Zr, Zr at 2.6 Å", "VNi₃ ends, before relaxing and in one cell of its face, in Ni, Ni at 0.8 Å, V at 1.6 Å, Ni at 2.3 Å"], "other_endings": ["in the same DFT with VNi₃ ending in Ni, V at 0.8 Å, Ni at 1.6 Å, Ni at 2.3 Å, which ranks 0.21 J/m² behind: contact potential +0.38 eV and work of separation 4.81 J/m², with a bare work function of 4.77 eV for VNi₃ and Ni–Zr nearest across (its joined cell's furthest atom, of Zr, moved 0.50 Å)", "in the same DFT with VNi₃ ending in V, Ni at 0.8 Å, Ni at 1.6 Å, Ni at 2.3 Å, which ranks 0.89 J/m² behind: contact potential −0.78 eV and work of separation 4.20 J/m², with a bare work function of 3.61 eV for VNi₃ and V–Zr nearest across (its joined cell's furthest atom, of Ni, moved 1.44 Å; less sure, for a rearranged joined cell)", "another pair of endings ties with the first, in this ranking or in the potential's alone, so its values could have come first"], "bonding": "shortest distance across 2.33 Å (Ni–Zr, the film's atom first); contacts within 1.17 times their covalent radii and 0.7 Å of both atoms' shortest: Ni–Zr 42.3 per nm² at 2.33–3.10 Å, V–Zr 1.8 per nm² at 3.11 Å", "structure": {"cell_A": [[-6.473, 0.0, 0.0], [1.618, -8.408, 0.0], [0.0, 0.0, 38.4]], "symbols": "Zr Zr Zr Zr Zr Zr Zr Zr Zr Zr Zr Zr Zr Zr Zr Zr Zr Zr Zr Zr Zr Zr Zr Zr Zr Zr Zr Zr Zr Zr Ni V Ni Ni Ni V Ni Ni Ni V Ni Ni Ni V Ni Ni Ni V Ni Ni Ni V Ni Ni Ni V Ni Ni Ni V Ni Ni Ni V Ni Ni Ni V Ni Ni Ni V Ni Ni Ni V Ni Ni Ni V Ni Ni Ni V Ni Ni Ni V Ni Ni Ni V Ni Ni", "substrate_atoms": 30, "positions_from_the_learned_potential_A": [[-1.63, -4.67, 7.5], [-3.24, -3.74, 9.92], [-1.62, -4.67, 12.53], [-3.34, -3.72, 15.12], [-1.79, -4.37, 17.69], [-3.25, -1.87, 7.5], [-4.85, -0.94, 9.92], [-3.24, -1.87, 12.53], [-4.81, -0.86, 15.06], [-3.46, -1.81, 17.88], [-4.87, -4.67, 7.5], [0.0, -3.74, 9.92], [-4.85, -4.67, 12.53], [-0.03, -3.77, 14.99], [-5.23, -4.89, 17.55], [-0.01, -1.87, 7.5], [-1.62, -0.94, 9.92], [0.0, -1.87, 12.53], [-1.71, -0.98, 15.12], [0.11, -1.95, 17.41], [-0.01, -7.47, 7.5], [-1.62, -6.54, 9.92], [0.0, -7.47, 12.53], [-1.47, -6.5, 15.13], [0.41, -7.87, 17.91], [-3.25, -7.47, 7.5], [-4.85, -6.54, 9.92], [-3.24, -7.47, 12.53], [-4.79, -6.65, 15.11], [-2.88, -7.13, 17.69], [-2.82, -3.12, 30.9], [-2.27, -0.85, 30.16], [-4.57, -0.66, 29.46], [-3.24, -2.54, 28.64], [-2.72, -0.23, 27.86], [-1.38, -2.12, 27.06], [-3.7, -1.9, 26.3], [-1.56, -7.99, 25.53], [-1.85, -1.46, 24.74], [-4.17, -1.24, 23.96], [-2.83, -3.12, 23.19], [-2.33, -0.78, 22.39], [-4.66, -0.6, 21.63], [-3.31, -2.43, 20.9], [-2.87, -0.11, 19.98], [-1.45, -2.08, 19.39], [-2.02, -7.33, 30.9], [-1.46, -5.06, 30.16], [-3.76, -4.86, 29.46], [-2.43, -6.74, 28.64], [-1.91, -4.44, 27.86], [-0.57, -6.32, 27.06], [-2.89, -6.1, 26.3], [-2.37, -3.78, 25.53], [-1.04, -5.67, 24.74], [-3.35, -5.46, 23.97], [-2.05, -7.33, 23.15], [-1.49, -5.03, 22.46], [-3.8, -4.81, 21.68], [-2.54, -6.67, 20.77], [-1.86, -4.32, 20.27], [-0.71, -6.15, 19.22], [0.01, -1.02, 30.9], [-4.29, -7.16, 30.16], [-0.12, -6.97, 29.46], [-0.41, -0.44, 28.64], [-4.74, -6.54, 27.86], [-5.02, -0.02, 27.06], [0.75, -8.2, 26.3], [-5.2, -5.89, 25.53], [-3.87, -7.77, 24.74], [0.28, -7.53, 23.94], [-0.01, -1.01, 23.19], [-4.37, -7.1, 22.37], [-0.19, -6.89, 21.56], [-0.52, -0.4, 20.85], [-4.78, -6.48, 19.94], [-5.29, -0.22, 19.32], [0.82, -5.23, 30.9], [-5.1, -2.96, 30.16], [-0.92, -2.76, 29.46], [0.4, -4.64, 28.64], [-5.55, -2.34, 27.86], [-4.21, -4.22, 27.06], [-0.06, -4.0, 26.3], [-6.01, -1.68, 25.53], [-4.68, -3.56, 24.74], [-0.52, -3.35, 23.99], [0.81, -5.22, 23.17], [-5.14, -2.91, 22.42], [-0.94, -2.68, 21.7], [0.42, -4.6, 20.77], [-5.56, -2.45, 20.02], [-3.95, -4.15, 19.38]], "relaxed_positions_A": [[-1.63, -4.67, 7.5], [-3.24, -3.74, 9.92], [-1.62, -4.67, 12.53], [-3.27, -3.71, 15.13], [-1.72, -4.41, 17.71], [-3.25, -1.87, 7.5], [-4.85, -0.94, 9.92], [-3.24, -1.87, 12.53], [-4.79, -0.85, 15.09], [-3.44, -1.83, 17.87], [-4.87, -4.67, 7.5], [0.0, -3.74, 9.92], [-4.85, -4.67, 12.53], [-0.02, -3.75, 14.97], [-5.17, -4.88, 17.51], [-0.01, -1.87, 7.5], [-1.62, -0.94, 9.92], [0.0, -1.87, 12.53], [-1.69, -0.97, 15.12], [0.07, -1.96, 17.45], [-0.01, -7.47, 7.5], [-1.62, -6.54, 9.92], [0.0, -7.47, 12.53], [-1.47, -6.49, 15.13], [0.4, -7.83, 17.87], [-3.25, -7.47, 7.5], [-4.85, -6.54, 9.92], [-3.24, -7.47, 12.53], [-4.77, -6.65, 15.1], [-2.91, -7.12, 17.72], [-2.86, -3.1, 30.95], [-2.3, -0.83, 30.21], [-4.6, -0.64, 29.5], [-3.27, -2.52, 28.69], [-2.75, -0.21, 27.91], [-1.41, -2.1, 27.11], [-3.73, -1.88, 26.34], [-1.59, -7.97, 25.57], [-1.88, -1.44, 24.79], [-4.19, -1.23, 23.99], [-2.85, -3.11, 23.22], [-2.35, -0.78, 22.42], [-4.68, -0.6, 21.65], [-3.31, -2.43, 20.91], [-2.87, -0.14, 19.98], [-1.47, -2.08, 19.41], [-2.05, -7.31, 30.95], [-1.49, -5.04, 30.21], [-3.79, -4.84, 29.5], [-2.46, -6.72, 28.69], [-1.94, -4.42, 27.91], [-0.6, -6.31, 27.11], [-2.92, -6.08, 26.34], [-2.4, -3.76, 25.57], [-1.07, -5.65, 24.79], [-3.38, -5.44, 24.0], [-2.07, -7.32, 23.18], [-1.51, -5.01, 22.49], [-3.82, -4.82, 21.68], [-2.55, -6.68, 20.79], [-1.89, -4.33, 20.28], [-0.71, -6.2, 19.28], [-0.02, -1.0, 30.95], [-4.33, -7.14, 30.21], [-0.15, -6.95, 29.5], [-0.44, -0.42, 28.69], [-4.77, -6.52, 27.91], [-5.05, 0.0, 27.11], [0.72, -8.18, 26.34], [-5.23, -5.87, 25.57], [-3.9, -7.75, 24.79], [0.25, -7.52, 23.97], [-0.03, -1.0, 23.22], [-4.38, -7.1, 22.41], [-0.2, -6.88, 21.59], [-0.54, -0.39, 20.85], [-4.78, -6.48, 19.98], [-5.31, -0.2, 19.33], [0.79, -5.21, 30.95], [-5.14, -2.94, 30.21], [-0.96, -2.74, 29.5], [0.37, -4.62, 28.69], [-5.58, -2.32, 27.91], [-4.25, -4.2, 27.11], [-0.09, -3.98, 26.34], [-6.04, -1.66, 25.57], [-4.71, -3.55, 24.79], [-0.54, -3.34, 24.01], [0.78, -5.21, 23.2], [-5.16, -2.9, 22.45], [-0.95, -2.67, 21.7], [0.39, -4.6, 20.77], [-5.57, -2.42, 20.04], [-3.99, -4.14, 19.37]], "largest_force_eV_per_A": 0.019}, "run_times": ["structure search with the learned potential PET-MAD and D3 (94 atoms): 188 s on 16 vCPUs (AMD EPYC).", "r²SCAN+rVV10 relaxation of a slab in our DFT code, 7 runs (30 to 94 atoms): 16 to 540 s each on 16 vCPUs (AMD EPYC, Intel Xeon).", "r²SCAN+rVV10 single point of a slab in our DFT code, 7 runs (30 to 94 atoms): 12 to 782 s each on 16 vCPUs (AMD EPYC, Intel Xeon)."]}